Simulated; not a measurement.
{"formula": "Mg12RhZn6", "space_group": "R-3", "property": "optical response and colour of a metal", "method": {"name": "r²SCAN", "program": "dft", "known_error": "In our tests on 21 metals, its reflectance near 633 nm missed the measured one by 4 percentage points in the median, but by 19 to 28 in copper, TiN and AuAl₂, and in an earlier test by 38 in VN."}, "notes": ["The spectrum is that of independent particles, without local fields or spin–orbit coupling. The free electrons' damping isn't calculated, but taken as 0.1 eV. The transitions between bands are smeared by 0.1 eV, and their lifetimes, which would smooth peaks and dips, are left out.", "A reflectance is a flat surface's at normal incidence, and the colour is that of its mirror reflection in daylight. They and ε are means over polarisations. The film is free-standing and has that mean ε, and the sunlight is AM1.5G. The sphere is far smaller than the wavelength, and a value for a range is a mean over photon energy.", "The lowest plasmon is taken as the first energy at which ε₁ rises through zero with an ε₂ under 2, or under 5 if that zero is sharp. The strongest peak of energy loss can lie far higher. Over 8 eV ε₁ often grazes zero, so the plasmon can be many eV wide, and another zero could have counted. Its energy hasn't been tested against measurement."], "values": {"unscreened_plasma_energy_of_free_electrons_eV": 4.48, "least_unscreened_plasma_energy_over_polarisations_eV": 4.13, "polarisation_of_plasmon_and_onset": "along c", "lowest_plasmon_eV": 11.48, "interband_onset_eV": null, "reflectance_percent": {"450 nm": 78, "550 nm": 78, "633 nm": 78, "650 nm": 78}, "permittivity_at_633_nm": {"ε1": -25, "ε2": 25}, "interband_ε2": {"0.5 eV": 126, "0.75 eV": 85, "1 eV": 69, "1.25 eV": 53, "1.5 eV": 41, "2 eV": 24, "3 eV": 8.2, "5 eV": 2.0}, "plasmonic_quality_−ε1/ε2_at_633_nm": 0.97, "colour_CIELAB": {"L*": 91, "a*": 0, "b*": 0, "C*": 0}, "sunlight_absorbed_by_an_opaque_piece_percent": 22, "daylight_through_a_10_nm_film_percent": 16, "width_of_hyperbolic_range_eV": 0.0, "absorption_of_a_small_sphere_in_water_um2_per_um3": {"400 to 700 nm": 9.2, "700 to 1350 nm": 2.4}, "mean_interband_ε2_from_800_to_2500_nm": 71}, "structure": {"cell": {"a": 9.822, "c": 12.711}, "sites": [["Mg", "18f", 0.0238, 0.1836, 0.8265], ["Mg", "18f", 0.058, 0.8474, 0.4081], ["Rh", "3a", 0, 0, 0], ["Zn", "18f", 0.0387, 0.4353, 0.7042]], "relaxed_in": "r²SCAN", "starting_structure": "a calculated one from the Alexandria database"}, "ground_state": {"method": "r²SCAN", "program": "dft", "energy_above_hull_meV_per_atom": 47, "magnetic_order": "none"}, "notes_on_the_results": {"notes": ["The free electrons' plasma energy is 4.48 eV (4.1 across c and 5.1 along c). The plasmon is given for light polarised along c, where the crystal conducts best. With the transitions between bands, the lowest plasmon lies at 11.48 eV, where that polarisation's ε₁ rises through zero and ε₂, with the free electrons' part, is 0.44.", "For light polarised along c, the ε₂ of the transitions between bands is already over 1 at 0.3 eV, the lowest energy that is looked at, so no onset is given. A clear window, in which it stays under 1 just above the plasmon, is looked for only where the plasmon lies under 5 eV.", "At 633 nm, depending on the polarisation, it reflects 77% across c and 80% along c, a contrast of 3 points.", "The absorption of a small sphere of it in water has no strong, clear peak between 0.5 and 5 eV, but rises to 188 μm² per μm³ by 5 eV. The sphere's plasmon needs ε₁ near −3.5 and a small ε₂."]}, "run_times": {"this_property": ["r²SCAN single point with independent-particle optics (19 atoms, 196 k-points, 98-point k-mesh for the optics, 215 bands, k·p interpolation between the k-points): 31 s on 16 vCPUs (AMD EPYC)."]}}